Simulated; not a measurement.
{"formula": "Ti6SiSb2", "space_group": "P-62m", "property": "plasma frequency and Fermi velocity", "method": {"name": "r²SCAN", "program": "The DFT code and BoltzTraP2 26.3.1", "known_error": "In our tests on 28 metals, its plasma frequencies missed the measured ones by 13% in the median and were mostly too high, most of all in the magnets Fe and FeSn, at 1.7 and 2.6 times the measured."}, "notes": ["BoltzTraP2 interpolated the bands from 140 irreducible k-points. The sums over the Fermi surface are at 300 K, without spin–orbit coupling. The plasma frequency is Drude's, unscreened. All electrons are taken to have one mean free path λ, which isn't calculated. Correlations that make electrons heavier are left out."], "structure": {"cell": {"a": 7.049, "c": 3.72}, "sites": [["Ti", "3f", 0.387, 0, 0], ["Ti", "3g", 0.7639, 0, 0.5], ["Si", "1a", 0, 0, 0], ["Sb", "2d", "1/3", "2/3", 0.5]], "relaxed_in": "r²SCAN", "starting_structure": "a calculated one from the Open Quantum Materials Database"}, "values": {"plasma_frequency_eV": 1.53, "rms_fermi_velocity_1e5_m_per_s": 2.08, "resistivity_times_mean_free_path_1e-16_ohm_m2": 45.0, "lowest_plasma_frequency_eV": 1.49, "highest_plasma_frequency_eV": 1.62, "resistivity_times_mean_free_path_along_best_axis_1e-16_ohm_m2": 38.7, "resistivity_times_mean_free_path_along_worst_axis_1e-16_ohm_m2": 49.0}, "ground_state": {"method": "r²SCAN", "program": "dft", "energy_above_hull_meV_per_atom": 0, "magnetic_order": "none"}, "notes_on_the_results": {"notes": ["The plasma frequency is 1.49 eV in the ab plane and 1.62 along c, with a root mean square of 1.53. On their own k-mesh, these sums have 0.37 states per eV and atom at the Fermi level.", "The resistivity times λ is 49.0 × 10⁻¹⁶ Ω m² in the ab plane and 38.7 along c, with a harmonic mean of 45.0."]}, "run_times": {"this_property": ["r²SCAN single point with band energies (9 atoms, 396 k-points, bands at 56 k-points): 19 s on 4 vCPUs (AMD EPYC).", "r²SCAN single point with band energies, 2 runs (9 atoms, 396 k-points): 21 s (bands at 320 k-points) and 24 s (bands at 140 k-points) on 16 vCPUs (AMD EPYC).", "BoltzTraP2, band interpolation and Boltzmann transport, 2 runs (9 atoms, 6 bands): 7 s (140 irreducible k-points) and 8 s (56 irreducible k-points) on 4 vCPUs (Intel Xeon).", "Together these used 14 vCPU-minutes."]}}